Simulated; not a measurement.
{"formula": "TlMnSnBr5", "space_group": "C2/c", "property": "magnetocrystalline anisotropy and orbital moments", "method": {"name": "r²SCAN with spin–orbit coupling, in the projected form, by second variation", "program": "dft", "known_error": "On insulators with first-row d³ or high-spin d⁵ ions in our tests, it missed the measured anisotropy by up to 0.35 meV per magnetic atom. On eight of those in the DFT code, second variation missed by up to 0.13 meV, which was half of that crystal's measured value, and gave the wrong sign for one with a tiny anisotropy. r²SCAN has no unique form for spins that can tilt. On 60 random magnets with small cells, in the DFT code but with older PAW data and coarser k-meshes, the spin–orbit part in its multicollinear form, which we trust less, differed from the projected form's by a median of 21%, and had the other sign for 6. In the projected form, second variation came within 10% of self-consistent runs for 56 of the 58 of those that had both."}, "notes": ["These values belong to the calculated collinear order, which may well not be the real one, and another order would have others.", "Spin–orbit coupling is added to the collinear state by second variation. In r²SCAN the spin moments within atomic spheres are Mn ±4.36 μB. This calculation leaves out the U, so its moments and gap differ from the ground state's. Without spin–orbit coupling, and on a rough k-mesh, the gap is about 2.8 eV.", "With so heavy an element, second variation can be a third off a self-consistent result.", "The anisotropy is for 0 K, and includes the dipolar energy. We haven't tested the orbital moments against measurements.", "The remaining notes are on the crystal's structure and ground state.", "In our tests on five chlorides and bromides, the gap in r²SCAN with a U was up to 1.5 eV too narrow.", "With spin–orbit coupling a gap in r²SCAN+U+rVV10 is usually too narrow, so it needn't be nearer the real one than the gap without.", "r²SCAN+U+rVV10 can choose the wrong magnetic order, or give one to a crystal that really has none."], "caution": "Some of these results are doubtful; see the notes after them.", "structure": {"cell": {"a": 9.339, "b": 12.698, "c": 10.143, "beta": 112.72}, "sites": [["Tl", "4e", 0, 0.3565, 0.25], ["Mn", "4e", 0, 0.6808, 0.25], ["Sn", "4a", 0, 0, 0], ["Br", "4e", 0, 0.1045, 0.25], ["Br", "8f", 0.133, 0.2099, 0.6253], ["Br", "8f", 0.1751, 0.4304, 0.9567]], "relaxed_in": "r²SCAN+U+rVV10 (U = 1.7 eV on Mn)", "starting_structure": "a calculated one from the Alexandria database"}, "values": {"anisotropy_constant_MJ_per_m3": 0.033, "anisotropy_energy_meV_per_magnetic_atom": 0.057, "easy_axis": "[1 0 0.14]", "hard_axis": "[0.27 0 1]", "direction_is_clear_of_the_known_error": false, "orbital_moments_μB": {"spins along [1 0 0.14]": {"Mn": 0.015}, "spins along b": {"Mn": 0.014}}}, "ground_state": {"method": "r²SCAN+U+rVV10", "program": "dft", "energy_above_hull_meV_per_atom": 88, "magnetic_order": "antiferromagnetic"}, "notes_on_the_results": {"notes": ["In the calculated order, spins are opposed in all of the Mn–Mn pairs at 5.69 Å and in all at 6.84 Å. The real crystal's pattern can be another.", "The easiest direction comes out as [1 0 0.14]. Spins along b cost 0.057 meV per magnetic atom more, and along [0.27 0 1], the hardest, 0.136. The barrier between the first two is K = 0.0327 MJ/m³, to within about 0.0178 from the k-points and their smearing. K is too near its error, so which direction is easier isn't settled.", "In meV per magnetic atom, the energy along b less that along [1 0 0.14] is made of +0.060 from spin–orbit coupling in second variation and −0.003 from the dipolar fields between the atoms (without a sample's shape). Half the change in each element's spin–orbit energy is Tl +0.005, Mn +0.048, Sn −0.002, Br +0.009. That splits what two elements cause together equally between them, and would add up to the first part if second order were exact.", "Orbital moments are means over a site's atoms, projected on orthogonalised (Löwdin) atomic orbitals, in second variation, and positive where parallel to the atom's spin.", "The dipolar part is summed over the spin density of the run without spin–orbit coupling. It leaves out each atom's field on itself, taking an atom to be all the points that lie nearest to it. With touching spheres as the atoms, it would be −0.002 meV per magnetic atom, in place of −0.003.", "In its projected form, r²SCAN sees the spin density only along the direction that is being tested, so a tilt of the spins away from that direction has no exchange field.", "The finest k-mesh has 216 points, with a smearing of 0.05 eV. The directions are compared by their free energies at that smearing. The PAW data and the cutoff, of 528 eV, are the defaults of the DFT code."]}, "run_times": {"this_property": ["r²SCAN single point (16 atoms, 3×3×3 k-mesh, spin-polarised): 37 s on 4 vCPUs (Intel Xeon).", "NumPy and SciPy, dipolar sum over the spin density: 22 s on 4 vCPUs (Intel Xeon).", "r²SCAN single point with force-theorem magnetic anisotropy, continued from the converged state (16 atoms, 3×3×3 k-mesh, 6×6×6 k-mesh for the non-self-consistent bands, spin-polarised): 4.6 min on 4 vCPUs (Intel Xeon).", "Together these used 22 vCPU-minutes."]}}